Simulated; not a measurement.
{"formula": "Cs2Ga6Ge3Te14", "space_group": "P-3m1", "property": "spin–orbit splittings at the band edges", "method": {"name": "r²SCAN with spin–orbit coupling", "program": "dft", "known_error": "In our tests on 11 semiconductors with no atom heavier than tellurium, r²SCAN's split-off energies were typically 5% under the measured ones (in Carrier and Wei, arXiv:cond-mat/0403409), while its gaps are usually too narrow, and its spin splittings have had only one test against measurement (Sakano et al., arXiv:1205.3005)."}, "notes": ["The bands, and so the gap, were made self-consistent with spin–orbit coupling, with no atom moved.", "The crystal has an inversion, which with time reversal keeps every level twofold, so no band's spins are split.", "The remaining notes are on the crystal's structure and ground state.", "Without spin–orbit coupling, a narrow gap in r²SCAN+rVV10 of a compound of Sb, Te, Hg or Tl can be too wide as well as too narrow."], "structure": {"cell": {"a": 8.272, "c": 14.318}, "sites": [["Cs", "2d", "1/3", "2/3", 0.3641], ["Ga", "6i", 0.162, 0.838, 0.8055], ["Ge", "1a", 0, 0, 0], ["Ge", "2c", 0, 0, 0.4151], ["Te", "2d", "1/3", "2/3", 0.8788], ["Te", "6i", 0.1726, 0.8274, 0.1206], ["Te", "6i", 0.1756, 0.8244, 0.6241]], "relaxed_in": "r²SCAN+rVV10", "starting_structure": "a measured one from the Crystallography Open Database"}, "values": {"r²SCAN_gap_without_the_coupling_eV": 0.66, "r²SCAN_gap_with_the_coupling_eV": 0.66, "valence_top_at": "K", "conduction_bottom_at": "Γ", "valence_spin_splitting_meV": 0, "valence_spin_splitting_coefficient_α_eV_Å": 0, "conduction_spin_splitting_meV": 0, "conduction_spin_splitting_coefficient_α_eV_Å": 0}, "ground_state": {"method": "r²SCAN+rVV10", "program": "dft", "energy_above_hull_meV_per_atom": 0, "magnetic_order": "none"}, "notes_on_the_results": {"notes": ["Without the coupling, neither edge is a threefold level that lies clear of the other bands, so no split-off energy is given."]}, "run_times": {"this_property": ["r²SCAN single point (25 atoms, 18 k-points): 36 s on 4 vCPUs (Intel Xeon).", "r²SCAN single point (25 atoms, 75 k-points): 21 s on 16 vCPUs (Intel Xeon).", "r²SCAN single point with band energies, 2 runs (25 atoms, 36 k-points): 20 s (bands at 16 k-points) and 42 s (bands at 47 k-points) on 16 vCPUs (Intel Xeon).", "r²SCAN+SOC single point with band energies (25 atoms, 36 k-points, with a search for the band edges over many further k-points): 56 s on 16 vCPUs (Intel Xeon).", "Together these used 39 vCPU-minutes."]}}